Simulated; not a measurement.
{"layers_of": "N", "formula": "N", "series": "Only the coverage changes.", "face": "RhAl(110)", "about": "Part of a network of reactions for the thermal atomic layer deposition of RhAl on itself. The slab was cut from the crystal at rev-vdW-DF2's lattice (a = 2.990 Å), and is 6.4 Å thick, with its lowest 50% of atoms held and Al and Rh outermost. In rev-vdW-DF2 it had the lowest surface energy of 8 endings of 5 low-index faces that aren't polar, each in its smallest cell, at chemical potentials midway between those of the film's equilibria with its two neighbouring solids. In rev-vdW-DF2's tests of this slab with Cl, CO and an adatom, a finer k-mesh than the energies' moved an energy of adsorption by up to 0.04 eV (2.3%), a wider cell (where the site was the same) by 0.009 eV (0.5%), and more held layers by 0.06 eV (3.7%), where the percentages are of those energies' mean size.", "method": "Plane-wave PAW DFT in our DFT code. rev-vdW-DF2 made the structures and vibrations, from starts that learned potentials proposed, and r²SCAN+rVV10, optB88-vdW and RPBE are single points on those structures. optB88-vdW is close kin to rev-vdW-DF2, so their agreement shows little. RPBE has no dispersion, so it binds large fragments too weakly, to the slab and to each other. A star marks what is adsorbed. Energies are electronic, with no zero-point energy unless they say so. PET-MAD ran with D3 dispersion. The slab is Al32Rh32, with its lowest 32 atoms held, in a cell of 1.01 nm² by 22.5 Å, with a dipole correction. Its k-mesh is 2×2 shifted for structures and 3×3 for energies, which are extrapolated from a Gaussian smearing of 0.2 eV. Each energy had a search for lower electronic states. rev-vdW-DF2's also tested for a magnet, and the other methods have spin only where it found one. Each layer is the lowest that was found with every copy whole and touching the slab, and with no atom of the slab over about 1.8 Å from its site. It has to repeat with the cell, so an order that doesn't fit is missed. Copies may not come within bonding distance, of about 1.25 single bonds, except by metal, Si or B atoms, or as bare P. Nothing here tests a layer against breaking up, or against a compound of the film.", "known_errors": ["Against 9 binding energies of H, O and small molecules on Ru, Rh and Ir, derived from measurements, the mean absolute error was 0.33 eV (29% of the mean size) in rev-vdW-DF2, 0.49 (43%) in r²SCAN+rVV10, 0.33 (29%) in optB88-vdW and 0.29 (25%) in RPBE. In rev-vdW-DF2, all of them were too strong. RPBE's error is mostly that of NH₃ and two alkanes, which it binds too weakly or not at all. In rev-vdW-DF2, 7 differences between them of over 0.2 eV (0.61 on average) were 25% off, and 100% had the right sign. So rev-vdW-DF2 missed our pass mark (0.2 eV and 25%, with differences under 50% off and 85% right in sign). Trends between faces are barely tested. No measured case had a halogen, a precursor or a large ligand, or was on Mo or a compound.", "Against the 7 densest layers seen in vacuum on Ru and Rh, the mean absolute error was 0.10 of a layer (17% of the mean size) in rev-vdW-DF2, 0.14 (23%) in r²SCAN+rVV10, 0.10 (17%) in optB88-vdW and 0.08 (14%) in RPBE. Ours end where one more molecule binds by under 30 kT, partly at assumed temperatures, and Cl's and Br's were 56% and 31% too dense in rev-vdW-DF2, though slow sticking may limit the measured ones. Against 2 measured falls of binding with coverage on Ru, the mean absolute error was 0.18 eV (41% of the mean size) in rev-vdW-DF2, 0.15 (34%) in r²SCAN+rVV10, 0.18 (40%) in optB88-vdW and 0.07 (16%) in RPBE. So rev-vdW-DF2 met our pass mark (20% in the layers, and 0.2 eV and 50% in the falls). No measured case was of a large ligand, or on Mo or a compound.", "For 42 random fragments and faces, a search twice as long from another seed differed by 0.010 eV a copy on average over 216 counts (4% of their mean change with coverage), and 0.24 at worst, where no atom of the slab had moved by over 0.8 Å. Where one had, it was 0.037 eV a copy on average over 69 counts (11% of their mean change with coverage), and 0.23 at worst.", "In 54 random cases with no spin in the narrower cells, VASP's r²SCAN+rVV10 gave the changes in a copy's mean energy with coverage within 0.011 eV of this program's on average (2.4% of their mean size), and 0.05 eV at worst."], "search": "At each count the learned potential PET-MAD began 64 to 96 relaxations, of ordered and random arrangements and of changes to the lowest. Another learned potential also ranked the lowest, with short anneals. DFT relaxed up to 4 of each count, and a lower one may exist.", "reaction": "½ N2(g) → N*", "how_to_read": "A further copy's energy is the mean for those added since the row before. Structures have z from the clean slab's highest atom. Only the last listed copy vibrates, with everything else still, and it needn't be a typical one.", "clean_face_in_rev-vdW-DF2": {"sides_Å": [[10.36, 0.0], [-3.45, 9.76]], "repeats_of_its_smallest_cell": 8, "work_function_eV": 5.05, "highest_atoms_Å": "Al 6.90 6.10 -2.19; Al 1.73 6.10 -2.19; Al 5.18 3.66 -2.19; Al 8.63 1.22 -2.19; Al 0.00 3.66 -2.19; Al 3.45 1.22 -2.19; Al 3.45 8.54 -2.19; Al -1.73 8.54 -2.19; Rh 4.32 6.10 -2.25; Rh -0.86 6.10 -2.25; Rh 2.59 3.66 -2.25; Rh 6.04 1.22 -2.25; Rh 7.77 3.66 -2.25; Rh 0.86 1.22 -2.25; Rh 0.86 8.54 -2.25; Rh 6.04 8.54 -2.25; Al 5.18 7.32 0.00; Al 0.00 7.32 0.00; Al 3.45 4.88 0.00; Al 6.91 2.44 0.00; Al -1.72 4.88 0.00; Al 1.73 2.44 0.00; Al 5.18 0.00 0.00; Al 0.00 0.00 0.00; Rh 6.04 4.88 -0.18; Rh 0.87 4.88 -0.19; Rh 4.32 2.44 -0.19; Rh 7.77 0.00 -0.19; Rh -0.86 2.44 -0.18; Rh 2.59 0.00 -0.19; Rh 2.59 7.32 -0.19; Rh -2.59 7.32 -0.19"}, "layers": [{"copies": 1, "per_nm²": 1.0, "each_further_copy_eV": {"rev-vdW-DF2": 0.04, "r²SCAN+rVV10": -0.06, "optB88-vdW": -0.02, "RPBE": 0.6, "range": "0.66 eV, 367% of their mean size (0.10 eV without RPBE)", "signs": "differ"}, "in_rev-vdW-DF2": {"copies_by_their_bonds": {"N to 2 Al and 2 Rh": 1}, "bonds_to_the_slab_Å": {"N–Al": "1.83", "N–Rh": "2.23"}, "mean_bader_charge_e": -1.73, "work_function_eV": 5.02, "largest_move_of_a_slab_atom_Å": 0.28, "the_last_copy's_wavenumbers_cm-1": "274 292 749", "structure_Å": "N 0.86 1.22 0.61"}}, {"copies": 4, "per_nm²": 4.0, "each_further_copy_eV": {"rev-vdW-DF2": 0.07, "r²SCAN+rVV10": -0.05, "optB88-vdW": 0.01, "RPBE": 0.58, "range": "0.63 eV, 355% of their mean size (0.12 eV without RPBE)", "signs": "differ"}, "mean_of_all_copies_eV": {"rev-vdW-DF2": 0.07, "r²SCAN+rVV10": -0.05, "optB88-vdW": 0.0, "RPBE": 0.59}, "in_rev-vdW-DF2": {"copies_by_their_bonds": {"N to 2 Al and 2 Rh": 4}, "bonds_to_the_slab_Å": {"N–Al": "1.81", "N–Rh": "2.27"}, "to_the_nearest_other_copy_Å": "5.17 to 5.18", "mean_bader_charge_e": -1.73, "work_function_eV": 5.21, "largest_move_of_a_slab_atom_Å": 0.21, "the_last_copy's_wavenumbers_cm-1": "201 337 769", "structure_Å": "N -0.86 6.10 0.70; N 0.86 1.22 0.70; N 4.31 6.10 0.70; N 6.04 1.22 0.70"}}, {"copies": 6, "per_nm²": 5.9, "mean_of_all_copies_eV": {"rev-vdW-DF2": 0.19, "r²SCAN+rVV10": 0.12, "optB88-vdW": 0.09, "RPBE": 0.71}, "in_rev-vdW-DF2": {"copies_by_their_bonds": {"N to 2 Al and 2 Rh": 4, "N to 2 Al and 1 Rh": 2}, "bonds_to_the_slab_Å": {"N–Al": "1.80 to 1.84", "N–Rh": "1.97 to 2.41"}, "to_the_nearest_other_copy_Å": "2.98 to 3.21", "copies_under_a_slab_atom": 2, "mean_bader_charge_e": -1.73, "work_function_eV": 4.79, "largest_move_of_a_slab_atom_Å": 1.43, "the_last_copy_is_bonded": "N to 2 Al and 2 Rh", "the_last_copy's_wavenumbers_cm-1": "313 364 809", "structure_Å": "N 2.89 3.56 0.83; N 7.21 4.13 1.18; N -1.28 6.67 1.09; N 6.01 1.28 0.30; N 0.98 1.01 0.85; N -0.04 3.76 1.32"}}, {"copies": 8, "per_nm²": 7.9, "mean_of_all_copies_eV": {"rev-vdW-DF2": 0.28, "r²SCAN+rVV10": 0.22, "optB88-vdW": 0.18, "RPBE": 0.81}, "in_rev-vdW-DF2": {"copies_by_their_bonds": {"N to 2 Al and 2 Rh": 6, "N to 2 Al and 1 Rh": 2}, "bonds_to_the_slab_Å": {"N–Al": "1.80 to 1.86", "N–Rh": "2.00 to 2.36"}, "to_the_nearest_other_copy_Å": "2.82 to 3.21", "copies_under_a_slab_atom": 4, "mean_bader_charge_e": -1.74, "work_function_eV": 4.63, "largest_move_of_a_slab_atom_Å": 1.38, "the_last_copy_is_bonded": "N to 2 Al and 2 Rh", "the_last_copy's_wavenumbers_cm-1": "367 419 764", "structure_Å": "N 5.88 1.30 0.65; N -0.99 6.23 0.65; N 1.50 0.77 1.30; N 6.24 8.49 0.17; N 2.71 3.49 0.17; N 7.09 4.14 1.52; N 0.02 3.70 1.38; N 8.60 1.19 1.38"}}, {"copies": 10, "per_nm²": 9.9, "mean_of_all_copies_eV": {"rev-vdW-DF2": 0.32, "r²SCAN+rVV10": 0.26, "optB88-vdW": 0.22, "RPBE": 0.83}, "in_rev-vdW-DF2": {"copies_by_their_bonds": {"N to 2 Al and 2 Rh": 6, "N to 2 Al and 1 Rh": 4}, "bonds_to_the_slab_Å": {"N–Al": "1.80 to 1.84", "N–Rh": "1.96 to 2.25"}, "to_the_nearest_other_copy_Å": "2.86 to 3.15", "copies_under_a_slab_atom": 4, "mean_bader_charge_e": -1.71, "work_function_eV": 4.85, "largest_move_of_a_slab_atom_Å": 1.25, "the_last_copy_is_bonded": "N to 2 Al and 2 Rh", "the_last_copy's_wavenumbers_cm-1": "260 357 858", "structure_Å": "N 6.68 8.06 1.18; N 4.35 6.03 0.42; N 0.89 1.15 0.43; N 3.22 3.18 1.18; N 6.01 1.29 0.42; N 3.45 8.54 1.46; N -0.89 6.17 0.43; N 7.13 4.14 1.18; N 0.23 9.02 1.18; N 0.00 3.66 1.46"}}, {"copies": 12, "per_nm²": 11.9, "mean_of_all_copies_eV": {"rev-vdW-DF2": 0.38, "r²SCAN+rVV10": 0.33, "optB88-vdW": 0.28, "RPBE": 0.91}, "in_rev-vdW-DF2": {"copies_by_their_bonds": {"N to 2 Al and 2 Rh": 8, "N to 2 Al and 1 Rh": 4}, "bonds_to_the_slab_Å": {"N–Al": "1.79 to 1.86", "N–Rh": "1.93 to 2.18"}, "to_the_nearest_other_copy_Å": "2.82 to 3.19", "copies_under_a_slab_atom": 4, "mean_bader_charge_e": -1.69, "work_function_eV": 4.63, "largest_move_of_a_slab_atom_Å": 1.34, "the_last_copy_is_bonded": "N to 2 Al and 2 Rh", "the_last_copy's_wavenumbers_cm-1": "327 629 821", "structure_Å": "N -0.02 3.72 1.17; N 1.67 6.10 1.17; N 4.84 5.73 0.95; N 1.38 0.85 0.95; N 8.57 1.22 1.17; N 3.44 8.60 1.17; N 2.83 3.49 0.02; N 5.29 1.75 1.62; N 7.55 3.81 0.73; N -1.61 6.63 1.62; N 6.28 8.37 0.02; N 0.65 8.70 0.73"}}], "denser_layers": "With 13 copies PET-MAD's relaxations left no such layer: two copies came within bonding distance (32 starts). DFT didn't try that count. So the last row is where the search ended, and a real layer may saturate before or after it.", "whether_the_methods_agree_on_further_copies": {"margin_eV": 0.05, "on_each_member's_sign": {"agree": 0, "disagree": 2}, "on_each_pair's_order": {"agree": 0, "disagree": 0, "too_close_to_tell": 1}}, "doubts": ["Some of these results are doubtful; see the notes after them."], "notes_on_the_results": {"doubts": ["With 6, 8, 10, 12 in the cell, atoms of the slab move by up to 1.4 Å, which the listed structures don't show. So those energies include a lifting of atoms or a rebuilding of the face, which wasn't searched for itself. They can lie several eV a cell above the lowest, so no further copy's energy is listed between such a row and the next."]}, "run_times": ["a search for a fragment's layers with the learned potential PET-MAD (80 atoms): 2,183 s on 16 vCPUs (AMD EPYC).", "anneals by molecular dynamics, and relaxations with a learned potential, and not DFT, 6 runs (65 to 76 atoms): 62 to 117 s each on one shared H100.", "relaxations with a learned potential, and not DFT, 6 runs (65 to 76 atoms): 1 to 2 s each on one shared H100.", "rev-vdW-DF2 relaxation of a slab in our DFT code, 22 runs (64 to 76 atoms): 21 to 82 s each on 16 vCPUs (AMD EPYC).", "rev-vdW-DF2 single point on a slab in our DFT code, with a search for lower electronic states, 8 runs (64 to 76 atoms): 12 to 226 s each on 16 vCPUs (AMD EPYC).", "r²SCAN+rVV10 single point on a slab in our DFT code, with a search for lower electronic states, 7 runs (64 to 76 atoms): 55 to 146 s each on 16 vCPUs (AMD EPYC).", "optB88-vdW single point on a slab in our DFT code, with a search for lower electronic states, 7 runs (64 to 76 atoms): 19 to 43 s each on 16 vCPUs (AMD EPYC).", "RPBE single point on a slab in our DFT code, with a search for lower electronic states, 7 runs (64 to 76 atoms): 16 to 41 s each on 16 vCPUs (AMD EPYC).", "rev-vdW-DF2 force constants of an adsorbate by finite differences in our DFT code, 6 runs (65 to 76 atoms): 71 to 89 s each on 16 vCPUs (AMD EPYC)."]}